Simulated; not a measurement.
{"material": "amorphous Hf₆₄La₃₆ oxide", "nominal_atomic_percent": {"Hf": 22.7, "La": 12.77, "O": 64.54}, "how_its_cells_were_made": "The learned potential PET-MAD-S 1.6 cooled 6 melts of about 100 atoms (starting temperature 4300 to 4500 K) at 96 to 99 K/ps, with its pressure corrected to DFT's, to 45% of their starting temperature, and then to 300 K in a few ps. VASP, in r²SCAN+rVV10 without spin, then relaxed each glass's atoms and volume at 0 K. Springs kept the hot anions from pairing. So fast a quench leaves more disorder than a real glass has, and the composition may really crystallise or unmix.", "cell": "Number 6 of 6. One cell's values scatter about the glass's.", "atoms_in_the_cell": {"Hf": 23, "La": 12, "O": 64}, "structure": {"method": "A learned potential's quench, last relaxed in r²SCAN+rVV10 by our DFT code.", "cubic_cell_side_angstrom": 11.229, "positions_angstrom": {"Hf": [[3.43, 3.29, 3.02], [8.34, 2.8, 3.79], [0.67, 8.82, 1.19], [9.56, 7.43, 5.84], [5.86, 2.27, 8.29], [8.71, 8.25, 10.56], [8.37, 0.99, 10.1], [11.01, 5.18, 3.01], [3.47, 10.37, 7.88], [3.09, 4.53, 9.03], [6.6, 1.21, 1.53], [5.78, 9.07, 1.84], [3.45, 8.13, 10.13], [8.94, 3.89, 6.63], [8.69, 7.82, 2.6], [5.23, 3.69, 0.2], [5.38, 0.45, 4.89], [0.24, 2.09, 8.7], [1.68, 3.78, 0.63], [11.14, 1.86, 4.9], [5.6, 4.41, 5.77], [8.76, 4.49, 0.54], [0.83, 8.03, 4.31]], "La": [[3.3, 6.94, 6.82], [6.94, 9.85, 8.05], [2.9, 2.24, 6.41], [3.28, 6.71, 2.41], [11.21, 9.85, 8.08], [2.95, 0.76, 10.73], [6.03, 8.26, 5.06], [11.05, 5.96, 8.99], [10.63, 1.34, 1.09], [8.86, 10.69, 4.6], [6.68, 5.79, 8.96], [2.44, 0.04, 3.3]], "O": [[10.21, 0.62, 9.34], [9.91, 8.63, 1.06], [4.16, 9.97, 9.78], [8.1, 7.17, 4.52], [2.01, 2.99, 8.38], [7.46, 9.39, 3.16], [6.77, 10.55, 5.77], [4.84, 10.19, 3.67], [10.17, 3.81, 4.34], [5.5, 2.25, 6.26], [6.79, 4.9, 0.04], [1.59, 5.12, 10.43], [6.99, 1.19, 3.66], [3.33, 3.1, 10.67], [10.43, 8.23, 9.44], [5.41, 10.93, 1.14], [10.84, 3.92, 1.28], [3.58, 11.2, 5.99], [0.26, 8.34, 6.24], [7.34, 0.98, 8.38], [9.79, 1.41, 3.3], [2.33, 8.7, 8.31], [8.27, 10.15, 10.01], [10.08, 8.76, 3.85], [7.29, 7.89, 9.17], [7.89, 3.16, 1.92], [1.79, 5.69, 7.89], [9.21, 5.83, 2.17], [0.42, 11.21, 4.41], [7.49, 4.14, 5.02], [4.01, 4.33, 7.1], [9.15, 2.82, 10.66], [10.33, 3.62, 8.07], [3.77, 4.66, 1.31], [7.23, 3.82, 7.64], [1.68, 2.6, 4.41], [2.29, 2.02, 1.74], [1.77, 0.13, 8.73], [9.22, 5.91, 7.09], [5.3, 7.54, 3.09], [8.94, 9.18, 6.67], [2.63, 7.26, 4.66], [0.6, 7.02, 2.4], [4.36, 8.15, 0.7], [4.04, 1.7, 4.05], [7.38, 8.05, 0.97], [9.11, 2.0, 5.77], [4.82, 8.97, 7.18], [1.72, 4.6, 2.63], [5.11, 2.57, 1.87], [4.16, 6.45, 9.29], [0.46, 1.45, 6.77], [10.95, 6.33, 4.71], [1.74, 7.94, 11.08], [9.07, 6.03, 10.44], [0.86, 2.23, 10.69], [4.37, 4.59, 4.25], [4.35, 1.01, 8.45], [6.37, 1.95, 10.78], [1.06, 10.78, 0.9], [5.79, 6.25, 6.46], [1.86, 9.08, 2.83], [8.39, 0.55, 0.88], [5.18, 3.91, 9.34]]}}, "density": {"method": "The volume that VASP's r²SCAN+rVV10 gave after the learned potential's quench.", "known_error": "It was 4% from the measured density (root mean square) in 45 oxide glasses and dense films.", "g_per_cm3": 7.97}, "thermal_conductivity": {"method": "Calculated by the harmonic theory of Allen and Feldman, in r²SCAN+rVV10 without spin, by our plane-wave PAW DFT code. That relaxed the cell's atoms again at its volume, to 0.003 eV/Å, and found its force constants by perturbation theory, at 500 eV and Γ. They were interpolated to 4×4×4 wavevectors, with the long-ranged forces of the Born charges. A mode's diffusivity sums its couplings to the others by the heat flux, and we gave that sum's delta function a Gaussian's standard deviation of 0.98 meV, which is four spacings of the lower half of the modes. The modes have Bose–Einstein statistics, and the structure is frozen at every temperature. Anharmonicity, the long free paths of sound waves, any electrons' heat and a film's interfaces are left out.", "known_error": "It usually reads low, and it failed its check on films. For about 55 bulk oxide glasses at room temperature, it gave a median 0.8 of the measured value, and 0.65 to 1.1 for eight in ten. About a quarter of those were measured as diffusivities, which we multiplied by our own heat capacities. For 19 oxide and nitride films the median was 0.8 too, but that range was 0.5 to 1.6, and it predicted the changes between one laboratory's films no better than assuming none. In–Zn and In–Ga–Zn oxides read 0.45 to 0.75, and no oxide of Hf or Zr could be checked. Other temperatures are nearly unchecked, and the cold values can be much lower still, as Si₃N₄'s was at 100 K.", "at_300_k_w_per_m_k": 0.753, "along_x_y_and_z_at_300_k_w_per_m_k": [0.742, 0.748, 0.768], "by_temperature_w_per_m_k": {"100 K": 0.399, "150 K": 0.533, "200 K": 0.632, "250 K": 0.703, "300 K": 0.753, "400 K": 0.815, "500 K": 0.849, "600 K": 0.869}}, "dielectric_response": {"method": "Perturbation theory in r²SCAN+rVV10 by our DFT code, on a shifted 2×2×2 mesh, with the ions' part from the harmonic modes at Γ. One soft mode can dominate that part in a cell.", "known_error": "These weren't themselves checked against measurements. In 356 oxide cells both constants were a median 2% above those of a method in VASP, whose static constant erred by about 25% against measured oxides. That one was 1.6 to 1.8 times too high for five of nine films with much La or Zr, and only 0.4 to 0.6 of the four highest measured constants, those of Nb₂O₅, SrTa₂O₆, LaLuO₃ and a bismuth borate.", "electronic_dielectric_constant": 4.17, "static_dielectric_constant": 21.7, "mean_born_charges_e": {"Hf": 4.89, "La": 4.18, "O": -2.54}}, "run_times": ["r²SCAN+rVV10 relaxation, perturbation theory with a field and Allen–Feldman sums in our DFT code (99 atoms): 835 s on 16 vCPUs (AMD EPYC)."]}